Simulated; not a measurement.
{"formula": "Sm2Mo2C3", "space_group": "C2/m", "property": "orbital make-up of the electronic states", "method": {"name": "r²SCAN, with Löwdin's projections of the states", "program": "our DFT code", "known_error": "In our tests on 61 crystals, our DFT code and VASP agreed within 0.05 eV on a centre and 1 point on a share nine times in ten, but another choice of orbitals often changes a share by 10 to 60% of itself, and typically moves a centre by 0.1 eV, or by 0.3 for an early metal's d and 0.7 for a metal's p."}, "notes": ["Our DFT code projects the states on free atoms' orbitals, made orthogonal by Löwdin's method, and our own script averages over energy, so counts and shares are approximate.", "A shell's centre is the mean energy of the middle 80% of its filled states, over all its element's atoms, and its marks are the means around their 10% and 90% points. Its count includes its share of the bonds, so a formally empty shell has one too.", "Energies are from the Fermi level, and states are counted down to −17 eV. A shell may have gaps between its marks, so its centre is a mean and needn't be a level. Weight in a distant band can pull a mark far out, and the centre too.", "Densities of states are of both spins, and are converged to about 5%, except beside narrow peaks and in dips. Those at the Fermi level are averaged over about 0.1 eV, so beside a steep edge they take in its tail.", "The rest of the states lies in shells that aren't named, such as most elements' outer s, or in no orbital, as between the atoms. Most metals' empty p shells aren't projected on, so their neighbours' counts and shares take in part of that weight.", "The d shell of Sm is wide enough to take in part of the neighbours' states, so its weight in the filled states and at the Fermi level can be too high.", "The remaining notes are on the crystal's structure and ground state.", "Sm is calculated as trivalent, with its 4f electrons held in the core, so their moment and levels are left out. Its PAW file is pslibrary's, regenerated with an added f projector that was set by agreement with VASP."], "caution": "The crystal's structure or ground state is in some doubt; see the notes after the results.", "structure": {"cell": {"a": 11.33, "b": 3.457, "c": 5.809, "beta": 106.23}, "sites": [["Sm", "4i", 0.3895, 0, 0.6761], ["Mo", "4i", 0.1528, 0, 0.8837], ["C", "2a", 0, 0, 0], ["C", "4i", 0.2764, 0, 0.233]], "relaxed_in": "r²SCAN", "starting_structure": "a calculated one from the Materials Project"}, "values": {"filled_shells": {"Sm 5d": {"electrons_per_atom": 2.1, "centre_eV": null, "lower_mark_eV": null, "upper_mark_eV": -0.5}, "Mo 4d": {"electrons_per_atom": 5.0, "centre_eV": -3.32, "lower_mark_eV": null, "upper_mark_eV": -0.7}, "C 2p": {"electrons_per_atom": 3.1, "centre_eV": -3.61, "lower_mark_eV": -5.1, "upper_mark_eV": -1.7}}, "states_at_the_fermi_level_per_eV_per_atom": 0.44, "mean_states_per_eV_per_atom_in_ranges_from_the_fermi_level": {"−1.5 to 0 eV": 0.51, "−0.3 to 0 eV": 0.37, "0 to 0.3 eV": 0.53, "0 to 1.5 eV": 0.45}, "shares_at_the_fermi_level_percent": {"Mo 4d": 48, "Sm 5d": 34, "C 2p": 13, "the rest": 5}, "states_at_the_fermi_level_per_eV_per_atom_of_its_element": {"Sm 5d": 0.53, "Mo 4d": 0.74, "C 2p": 0.13}}, "ground_state": {"method": "r²SCAN", "program": "our DFT code", "energy_above_hull_meV_per_atom": 12, "magnetic_order_without_4f_moments": "none"}, "notes_on_the_results": {"notes": ["Part of Sm 5d lies far down, among the s bands, which pull its lower mark down to −8.6 eV, and can pull its centre too, which comes out at −2.77 eV, so neither is given as a value.", "Part of Mo 4d lies far down, among the s bands, which pull its lower mark down to −7.8 eV, so that isn't given as a value.", "Within 1.5 eV of the Fermi level the density of states, per eV and atom and averaged over about 0.1 eV, is highest (0.83) at −1.10 eV. It stays above half of that from −1.73 to −0.58 eV, which reaches beyond those 1.5 eV. Within 1.5 eV of the Fermi level it is lowest (0.32) at −0.30 eV.", "The remaining notes are on the crystal's structure and ground state.", "The crystal lies 12 meV per atom above another structure of this formula, one from OQMD in space group C2/m too but with its atoms arranged differently."]}, "run_times": {"this_property": ["Our DFT code, r²SCAN single point with density of states (7 atoms, 847 k-points, 4,800-point k-mesh for the density of states): 31 s on 16 vCPUs (AMD EPYC)."]}}